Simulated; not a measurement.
{"formula": "NaYbCl4", "space_group": "P2/c", "property": "effective masses", "method": {"name": "r²SCAN+rVV10 without spin–orbit coupling or phonons, as the bare bands' conductivity masses, averaged over each edge's carriers at 300 K", "program": "The DFT code and BoltzTraP2 26.3.1"}, "notes": ["A carrier's mass is the harmonic mean over directions.", "The distance to the next band is the least at one k-point, among the states within 0.1 eV of the edge.", "The masses are averaged over magnetic domains.", "Spin–orbit coupling on its heavy atoms can change the masses markedly.", "The moments are held in their order, which a real crystal may have lost at 300 K. Another order, even of nearly the same energy, can halve or double a heavy mass.", "Values are capped at 50 mₑ. A heavier mass is only rough, and the interpolation's noise can make it far too light.", "The remaining notes are on the crystal's structure and ground state.", "r²SCAN binds trivalent Yb too weakly, by about 0.6 eV for each Yb atom beyond its usual error, and divalent YbCl₂ by 0.4, in our tests against measurement. It also puts Yb's filled 4f levels too high, which narrows the gap of a compound of divalent Yb or closes it.", "Beside the open 4f shell of trivalent Ce, Eu or Yb, the gap in r²SCAN+rVV10 usually opens at the 4f levels, and was 4 to 8 times too narrow in our tests on five oxides.", "r²SCAN+rVV10 can choose the wrong magnetic order, or give one to a crystal that really has none."], "caution": "Some of these results are doubtful; see the notes after them.", "structure": {"cell": {"a": 6.115, "b": 7.608, "c": 6.719, "beta": 91.77}, "sites": [["Na", "2e", 0, 0.1414, 0.25], ["Yb", "2f", 0.5, 0.6507, 0.25], ["Cl", "4g", 0.2483, 0.1239, 0.5919], ["Cl", "4g", 0.2695, 0.393, 0.07]], "relaxed_in": "r²SCAN+rVV10", "starting_structure": "a guess, made by putting other elements into another crystal's structure, and relaxing or resizing it with learned potentials"}, "values": {"electron_mass_mₑ": "over 50", "electron_masses_by_direction_mₑ": {"along a": 26, "along b": "over 50", "normal to the ab plane": "over 50"}, "electron_density_of_states_mass_mₑ": 21, "effective_density_of_conduction_states_at_300_K_per_cm3": 2.3e+21, "distance_to_the_next_conduction_band_of_its_spin_eV": 0.0, "hole_mass_mₑ": 9.8, "hole_masses_by_direction_mₑ": {"at 20° from [10−1]": 5.4, "along b": 13, "at 15° from [101]": 22}, "hole_density_of_states_mass_mₑ": 12, "effective_density_of_valence_states_at_300_K_per_cm3": 1.1e+21, "distance_to_the_next_valence_band_of_its_spin_eV": 0.0}, "ground_state": {"method": "r²SCAN+rVV10", "program": "dft", "energy_above_hull_meV_per_atom": 0, "magnetic_order": "antiferromagnetic", "kind_of_order_is_decided_in_this_method": false}, "notes_on_the_results": {"notes": ["Electrons: 26.3 mₑ along a, 140 along b and 4100 normal to the ab plane, with a harmonic mean of 66. Their density-of-states mass, with all bands and valleys, is 20.6 mₑ. At the edge's own wavevector, the next band of its spin lies 0.03 eV higher. Among the states within 0.1 eV of the edge, that vertical distance falls to zero.", "HSE06 puts a band edge in another valley, so the masses may differ from these.", "The gap of these bands, 0.57 eV, is well under HSE06's, 3.25, so their edges may be other states than the real ones, or have other shapes.", "The magnetic cell is twice as large as the crystal's primitive cell. That folds the bands, so the next band can be the same one, brought from another wavevector.", "The remaining notes are on the crystal's structure and ground state.", "The magnetic order is undecided, since the states that were compared may fill their orbitals differently.", "Against the structure on which the magnetic orders were first compared, the lowest one's relaxation strains the crystal by up to 2.0% and shifts atoms by up to 0.04 Å."], "on_the_method": {"known_error": "We have no test on magnets or on bands as narrow as its electrons' and holes', whose masses depend strongly on the functional, and whose real carriers often hop as small polarons."}}, "run_times": {"this_property": ["r²SCAN+rVV10 single point with band energies, 10 runs (24 atoms, 64 k-points, spin-polarised): from 59 s (bands at 1 k-point) to 3.9 min (bands at 160 k-points) on 16 vCPUs (Intel Xeon), summing to 26 min.", "BoltzTraP2, band interpolation and Boltzmann transport (24 atoms, 30 bands, 712 irreducible k-points): 27 s on 4 vCPUs (AMD EPYC).", "Together these used 7.1 vCPU-hours."]}}